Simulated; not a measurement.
{"formula": "Pd2HfGa", "space_group": "Pmmn", "property": "Bader charges", "method": {"name": "r²SCAN, with Bader's analysis of the density", "program": "our DFT code", "known_error": "In our tests on over 100 crystals, our DFT code's and VASP's mean charges of an element differed by 0.01 e in the median, and by about 0.3 e at most, in perchlorates, where our DFT code's match a calculation with all the electrons."}, "notes": ["A Bader charge is not an oxidation state: in a salt it's usually smaller, and in an alloy it also counts how the atoms share the space.", "Our own script averages the atoms' charges, and gives any maximum of the density on a bond between two like atoms of a non-metal or metalloid to those atoms.", "Electrons between the atoms, as in an electride, count as an atom's unless the density has a maximum there.", "The values leave out spin–orbit coupling."], "structure": {"origin_choice": 2, "cell": {"a": 4.723, "b": 5.732, "c": 4.747}, "sites": [["Pd", "4e", 0.25, 0.5029, 0.1811], ["Hf", "2a", 0.25, 0.25, 0.6767], ["Ga", "2b", 0.25, 0.75, 0.6982]], "relaxed_in": "r²SCAN", "starting_structure": "a calculated one from the Alexandria database"}, "values": {"mean_charges_e": {"Pd": -0.86, "Hf": 1.74, "Ga": -0.01}, "mean_basin_volumes_Å3": {"Pd": 18.3, "Hf": 13.0, "Ga": 14.7}}, "ground_state": {"method": "r²SCAN", "program": "our DFT code", "energy_above_hull_meV_per_atom": 29, "magnetic_order": "none"}, "notes_on_the_results": {"notes": ["The remaining notes are on the crystal's structure and ground state.", "Another structure of this formula, one from Alexandria in space group P6_3/mmc, lies 15 meV per atom below the crystal."]}, "run_times": {"this_property": ["Our DFT code, r²SCAN single point with Bader charges (8 atoms, 756 k-points): 61 s on 4 vCPUs (Intel Xeon)."]}}